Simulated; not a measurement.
{"formula": "K3NpSe4", "space_group": "P2/c", "property": "magnetic ground state among collinear orders", "method": {"name": "r²SCAN+rVV10", "program": "dft", "known_error": "On compounds of Ce, Yb and the actinides in our tests, it told rightly whether a magnet has a net moment or is an antiferromagnet in 29 of 41, and gave moments to 30 of 43 that have no magnetic order."}, "notes": ["The moments are spins alone, and a site's is that within a sphere whose radius is about 0.4 of its atom's shortest bond.", "A label such as Se1 counts that element's sites, in the structure's order.", "The values with spin–orbit coupling rest on a further run, with no atom moved and the spins started along c. All the others leave it out. A small change in an actinide's spin doesn't show that the coupling matters little.", "A partly filled 5f shell has several states in r²SCAN, and a calculation can end in one that is up to 0.1 eV per atom above the lowest, with another gap and another ranking of the magnetic orders.", "The moments on neptunium are the spins alone, without the orbital moment, which opposes the spin and is usually as large or larger. The real moments on neptunium, and their order, may be quite different, or they may vanish.", "r²SCAN puts the filled 5f levels of neptunium too high and the empty ones too low, so the real gap may be much wider than r²SCAN's."], "caution": "Some of these results are doubtful; see the notes after them.", "values": {"magnetic_order": "antiferromagnetic", "kind_of_order_is_decided_in_this_method": true, "net_moment_μB_per_formula_unit": 0.0, "site_moments_μB": {"Np": [2.66, -2.66], "Se1": [0.14, -0.14], "Se2": [0.18, -0.18]}, "with_spin_orbit": {"sizes_of_spin_moments_μB": {"Np": 2.44, "Se": 0.13}}, "without_it_on_the_same_k_points": {"sizes_of_spin_moments_μB": {"Np": 2.66, "Se": 0.16}}}, "structure": {"cell": {"a": 7.999, "b": 9.023, "c": 7.398, "beta": 109.75}, "sites": [["K", "2e", 0, 0.1157, 0.25], ["K", "2e", 0, 0.6125, 0.25], ["K", "2f", 0.5, 0.3851, 0.25], ["Np", "2f", 0.5, 0.8783, 0.25], ["Se", "4g", 0.2769, 0.3302, 0.5392], ["Se", "4g", 0.3033, 0.103, 0.9993]], "relaxed_in": "r²SCAN+rVV10", "starting_structure": "a calculated one from the Alexandria database"}, "ground_state": {"method": "r²SCAN+rVV10", "program": "dft", "energy_above_hull_meV_per_atom": 55}, "notes_on_the_results": {"notes": ["By their coarse meshes of k-points, the list's energies can be several meV off.", "Spins are parallel out to 7.40 Å, and opposed in all of the Np–Np pairs at 7.76 Å and in all at 7.91 Å. The spins form (110) layers 1.4 to 4.4 Å apart, two up and two down.", "This is the lowest state found from 11 collinear starts. The list's distances and energies, per Np, are from rougher runs with fewer k-points, on the structure relaxed from parallel spins. With the full k-points, and relaxed only where that promised a gain, this state lies 1.9 meV per Np below parallel spins. Relaxing this order promised next to no gain, so its structure is the one to which the parallel start relaxed. The list leaves out further states, from +82 up."]}}